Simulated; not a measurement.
{"formula": "Rb3PmSm2S6", "space_group": "C2/m", "property": "refractive index and optical absorption", "method": {"name": "r²SCAN+rVV10 by independent particles, moved to HSE06's gap, without excitons, local fields, phonons or spin–orbit coupling", "program": "our DFT code", "known_error": "We have no test with 4f electrons held in the core, and in our tests on 54 other crystals with direct gaps over 1.2 eV, it missed the refractive index measured below the gap by 3% on average."}, "notes": ["The 4f electrons of Pm and Sm are held in the core, so every transition from or to them is missing, and the real crystal can absorb light below these onsets.", "The onsets share the error of HSE06's gap. In our tests on six semiconductors with 4f electrons in the core, HSE06's gap was narrower than the measured one, mostly an edge of absorption, by 0.35 eV on average and by up to 0.6.", "Coordinates of k are in the reciprocal axes of the conventional cell.", "The remaining notes are on the crystal's structure and ground state.", "Pm and Sm are calculated as trivalent, with their 4f electrons held in the core, so those moments and levels are left out. Their PAW files are pslibrary's, regenerated with an added f projector that was set by agreement with VASP.", "Sm's empty 4f level may really lie below the conduction band, and narrow the gap.", "The gap in r²SCAN+rVV10 is usually too narrow, unless a real 4f level lies inside it."], "structure": {"cell": {"a": 7.174, "b": 12.426, "c": 7.991, "beta": 107.42}, "sites": [["Rb", "2a", 0, 0, 0], ["Rb", "4g", 0, 0.3336, 0], ["Pm", "2d", 0, 0.5, 0.5], ["Sm", "4h", 0, 0.1666, 0.5], ["S", "4i", 0.2311, 0, 0.6981], ["S", "8j", 0.2335, 0.3326, 0.698]], "relaxed_in": "r²SCAN+rVV10", "starting_structure": "a calculated one from the Alexandria database"}, "values": {"refractive_index_at_long_wavelengths": 2.16, "electronic_permittivity": 4.66, "refractive_index_at_589_nm": 2.27, "refractive_index_at_589_nm_by_polarisation": {"perpendicular to the ab plane": 2.18, "along a": 2.31, "along b": 2.31}, "birefringence_at_long_wavelengths": 0.101, "birefringence_at_589_nm": 0.128, "abbe_number": 14, "onset_of_direct_absorption_at_1_per_μm_eV": 3.65, "onset_above_band_gap_eV": 0.51, "onset_of_direct_absorption_at_10_per_μm_eV": 3.74, "direct_absorption_at_589_nm_per_μm": 0, "efficiency_of_an_ideal_solar_cell_0.5_μm_thick_by_direct_absorption_percent": 0.6}, "ground_state": {"method": "r²SCAN+rVV10", "program": "our DFT code", "energy_above_hull_meV_per_atom": 0, "magnetic_order_without_4f_moments": "none"}, "notes_on_the_results": {"notes": ["Every transition is moved up by 0.62 eV, which makes the least direct gap 3.47 eV, as in HSE06. The band gap in HSE06 is 3.14 eV, and without phonons nothing is absorbed between the two.", "The transition across r²SCAN+rVV10's least direct gap, at a point near k = (0.5, 0.37, −0.47), is forbidden or nearly so: its Kane energy 2|p|²/m is under 0.01 eV. The first transition at that point whose mean Kane energy is 1 eV or more lies 0.24 eV higher.", "The polarisations' onsets lie close together: their spread, from where one reaches 1 per μm to where all do, is 0.02 eV.", "Up to 10 eV, the mean ε₂, smoothed by 0.1 eV, has peaks of 6.4 at 4.5 eV and 7.8 at 7.1 eV.", "Sunlight (AM1.5G) offers 1.2 mA/cm² above the band gap of 3.14 eV, of which a film 500 nm thick on a mirror, with no reflection at its front, absorbs 0.2 by direct transitions. With only the radiative loss of a perfect absorber with that gap, a film's efficiency would be 0.6%. With so indirect a gap a real film also absorbs with a phonon's help, as silicon does, and could be far more efficient."]}, "run_times": {"this_property": ["Our DFT code, HSE06 single point with band energies (12 atoms, 30 k-points, bands at 5 k-points): 3.9 min on 16 vCPUs (Intel Xeon).", "Our DFT code, r²SCAN+rVV10 single point with independent-particle optics (12 atoms, 48 k-points, 124 bands, k·p interpolation between the k-points): 3.6 min on 4 vCPUs (Intel Xeon).", "Our DFT code, r²SCAN+rVV10 single point with independent-particle optics (12 atoms, 48 k-points, 1 k-point for the optics, 41 empty bands): 67 s on 4 vCPUs (Intel Xeon).", "Together these used 81 vCPU-minutes."]}}